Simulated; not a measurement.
{"formula": "Ba2YCu3O7", "space_group": "Pmmm", "property": "the elastic constants, and the bulk, shear and Young's moduli", "method": {"name": "small strains, starting from the crystal as relaxed in r²SCAN+D4", "program": "our DFT code", "run_in": "r²SCAN+D4", "as_run": ["Our DFT code strained the relaxed crystal, in r²SCAN+D4."], "by_quantity": ["bulk modulus: r²SCAN+D4, Hill's mean"], "in_general": "The cell is strained slightly along each independent direction, its atoms are relaxed, and the elastic constants are read from the stresses, in the ground state's own method and magnetic order. The moduli are Hill's means for a dense polycrystal at 0 K. They say how a perfect crystal gives at first, and nothing of when it yields or breaks. Our DFT code, VASP or ABINIT gives the forces and stresses, and our own scripts fit the constants to them. Outside our DFT code they also relax the atoms, and they correct VASP's stress for its cutoff.", "caveats": ["The ground state's runs didn't search the filling of the open d or f shell, so a state of lower energy, perhaps with a gap, may have been missed."]}, "notes": ["Our DFT code strained the relaxed crystal, in r²SCAN+D4."], "structure": {"cell": {"a": 3.81, "b": 3.862, "c": 11.59}, "sites": [["Ba", "2q", 0, 0, 0.318], ["Y", "1a", 0, 0, 0], ["Cu", "1h", 0.5, 0.5, 0.5], ["Cu", "2t", 0.5, 0.5, 0.1457], ["O", "1d", 0.5, 0, 0.5], ["O", "2r", 0, 0.5, 0.1223], ["O", "2s", 0.5, 0, 0.1226], ["O", "2t", 0.5, 0.5, 0.3406]], "relaxed_in": "r²SCAN+D4", "starting_structure": "a measured one from the Crystallography Open Database"}, "values": {"bulk_modulus_in_GPa": 130, "shear_modulus_in_GPa": 67, "Young's_modulus_in_GPa": 172}, "notes_on_the_results": {"notes": ["Elastic constants in GPa (atoms relaxed under strains of about 2%, x along a and y in the plane of a and b): C₁₁ = 244, C₁₂ = 129, C₁₃ = 70.0, C₂₂ = 273, C₂₃ = 66.7, C₃₃ = 171, C₄₄ = 59.3, C₅₅ = 48.5, C₆₆ = 98.9.", "A polycrystal, by Hill's mean: bulk modulus 130 GPa, shear modulus 67.0 GPa, Young's modulus 172 GPa, Poisson's ratio 0.28.", "A scan of these strained cells with the program dftd4 found no sharp step in D4."]}, "run_times": {"this_calculation": ["Our DFT code, r²SCAN+D4 relaxation in a fixed cell for the elastic constants, 7 runs (26 atoms, 10×10×10 k-mesh, spin-polarised): from 9.0 min (4 steps) to 43 min (7 steps) on 16 vCPUs, summing to 2.7 h.", "dftd4, D4 dispersion coefficients under strain (26 atoms): 2 s on 4 vCPUs (AMD EPYC).", "Together these used 43 vCPU-hours."]}}